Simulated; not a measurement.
{"reaction": "In(triaz) → In + triaz", "what": "Loss of triaz from (1,3-diisopropyltriazenido)indium as a radical, in the gas", "ligands": {"triaz": "1,3-diisopropyltriazenido"}, "about": "Each species is calculated as one uncharged molecule in vacuum, in its lowest form found, whatever its form in a real solid, liquid or vapour. Molecules are chosen to fill series, and some have never been made.", "series": ["Loss of triaz from M(triaz) as a radical, in the gas", "Loss of X from InX as a radical, in the gas"], "method": {"program": "The DFT code, in Gaussian basis sets, with all electrons and scalar relativity (X2C).", "structures": "Shapes, conformers and spins were searched with the learned potential OrbMol-v2. The lowest few of each spin were then relaxed in PBE0-D3(BJ), which also gave the harmonic vibrations. That used x2c-TZVPPall on C and H, and the energies' basis on other atoms.", "energies": "Single points on those structures, each with a search for lower electronic states, in x2c-TZVPPall (quadruple zeta from K on) with added diffuse functions, and with no counterpoise correction. Open shells are unrestricted, and so is a singlet where that lowers it. Each species has the spin that is lowest in ωB97M-V, which is the main method. ωB97M(2) is a double hybrid.", "CCSD(T)": "On restricted Hartree–Fock orbitals, in x2c-TZVPPall, plus MP2's change on going to x2c-QZVPPall with added diffuse functions. Hf to Hg instead have cc-pwCVTZ-PP and cc-pwCVQZ-PP, with core potentials. The valence is correlated, with any shells just under it, and the rest is frozen. It isn't extrapolated to a complete basis. Where CCSD(T)'s reference wasn't Hartree–Fock's lowest determinant, both runs of MP2 kept that reference, by maximum overlap. ", "thermal_terms": "An ideal gas at 1 bar, of rigid rotors with PBE0-D3(BJ)'s unscaled harmonic vibrations. The entropy of modes under about 100 cm⁻¹ is damped by Grimme's formula. Only one conformer counts, so entropies and free energies of floppy molecules are rough. All the methods share these terms, and the spin–orbit shift.", "charges_and_bond_orders": "Intrinsic charges and spin populations come from the DFT code's own form of intrinsic atomic orbitals, and bond orders are Wiberg–Mayer indices in similar orbitals.", "spin_orbit_coupling": "Only degenerate radicals' first-order lowering is counted, from their PBE0 orbitals, or for a free atom from the DFT code's built-in PBE atom."}, "check_against_measurements": "This reaction counts as unchecked, as the check had too few cases like it. On 36 measured main-group bond enthalpies (nearly all to H, halogens or alkyls, and none of them to Ga or In), ωB97M-V is off by a mean of 10 kJ/mol (3.1%), and passes the marks that were set beforehand.", "check_of_the_search": "Of 139 random reactions that were searched again, with 2.5 times the effort and other random starts, 0 of 263 species and 2 of 32 saddles came out over 4 kJ/mol lower. The largest fall in a barrier was 41 kJ/mol (13%). The reaction enthalpies moved by a mean of 0.1 kJ/mol (0.04%). That leaves out 1 whose repeat hadn't ended.", "doubts": ["In has a degenerate ground state, whose spin–orbit lowering (about 19 kJ/mol to first order) is treated only roughly, and may be missed in part or wholly. Every method shares that error.", "Some of these results are doubtful; see the notes after them."], "products_less_reactants": {"enthalpy_at_298_K_kJ_per_mol": {"ωB97M-V": 301.2, "PBE0-D3(BJ)": 285.6, "r²SCAN-D4": 278.4, "ωB97M(2)": 308.2, "CCSD(T)": 305.1}, "agreement": "The 5 values agree on its sign. They span 30 kJ/mol, or 10% of ωB97M-V's.", "its_parts_kJ_per_mol": {"ωB97M-V electronic energy": 322.4, "spin–orbit shift": -18.9, "PBE0-D3(BJ) zero-point energy": -3.2, "heating to 298 K": 0.9}, "PBE0-D3(BJ)_entropy_at_298_K_J_per_mol_K": 130, "ωB97M-V_Gibbs_energy_at_1_bar_kJ_per_mol": {"298 K": 263, "500 K": 234, "700 K": 206}, "D3(BJ)_dispersion's_part_of_PBE0's_value_kJ_per_mol": 13.0}, "the_broken_bond_in_PBE0-D3(BJ)": {"ligand": "triaz", "binds": "by 2 of its 2 possible donor atoms", "distances_Å": {"In–N": [2.354, 2.355]}, "sum_of_those_bonds'_orders": 0.95, "ligand's_intrinsic_charge_e": -0.33, "ligand's_Bader_charge_e": -0.66, "electronic_energy_to_part_the_unrelaxed_fragments_kJ_per_mol": 336, "their_relaxation_afterwards_kJ_per_mol": {"the rest": 0, "the ligand": -30}}, "ceilings_on_the_rate": {"method": "A rough ceiling, as no path was searched: the equilibrium constant, times the rate at which the two products would rejoin if every collision of hard spheres 5 Å across did so, and at most kT/h. A barrier to rejoining, a change of spin or the need to line up makes the real rate lower, perhaps by powers of ten. It's the forward rate alone, in the high-pressure limit, so a small molecule at a reactor's pressure can be far slower, and a surface far faster. The rates aren't checked against measurements, and an error of 10 kJ/mol changes one 8-fold at 300 °C. The methods share their entropies, whose error can be tenfold too, and isn't in the spread.", "200 °C": {"log10_of_the_rate_per_s": {"ωB97M-V": -16.6, "PBE0-D3(BJ)": -14.9, "r²SCAN-D4": -14.1, "ωB97M(2)": -17.4, "CCSD(T)": -17.0}, "spread_across_methods_in_powers_of_ten": 3.3, "in_ωB97M-V": {"set_by": "the products' parting", "ΔH_kJ_per_mol": 301, "log10_of_the_prefactor_of_exp(−ΔH/RT)_per_s": 16.6}}, "300 °C": {"log10_of_the_rate_per_s": {"ωB97M-V": -10.8, "PBE0-D3(BJ)": -9.3, "r²SCAN-D4": -8.7, "ωB97M(2)": -11.4, "CCSD(T)": -11.1}, "spread_across_methods_in_powers_of_ten": 2.7, "in_ωB97M-V": {"set_by": "the products' parting", "ΔH_kJ_per_mol": 301, "log10_of_the_prefactor_of_exp(−ΔH/RT)_per_s": 16.7}}, "400 °C": {"log10_of_the_rate_per_s": {"ωB97M-V": -6.7, "PBE0-D3(BJ)": -5.5, "r²SCAN-D4": -4.9, "ωB97M(2)": -7.2, "CCSD(T)": -7.0}, "spread_across_methods_in_powers_of_ten": 2.3, "in_ωB97M-V": {"set_by": "the products' parting", "ΔH_kJ_per_mol": 301, "log10_of_the_prefactor_of_exp(−ΔH/RT)_per_s": 16.7}}}, "species": [{"species": "In(triaz)", "name": "(1,3-diisopropyltriazenido)indium", "formula": "C6H14InN3", "spin": "singlet", "spins_tried": ["singlet", "triplet"], "starts_relaxed": {"by the learned potential": 42, "by DFT, until clearly higher": 4}, "in_PBE0-D3(BJ)": {"bonds_to_the_centre": [{"ligand": "triaz", "count": 1, "binds": "by 2 of its 2 possible donor atoms", "distances_Å": {"In–N": [2.354, 2.355]}, "sum_of_those_bonds'_orders": 0.95, "ligand's_intrinsic_charge_e": -0.33}], "angles_degrees": {"N–In–N": [54]}, "centre's_charge_e": {"intrinsic": 0.33, "Bader": 0.66}, "dipole_moment_D": 0.22, "highest_filled_level_eV": -5.7, "orbital_gap_eV": 4.05, "zero_point_energy_kJ_per_mol": 532.3, "entropy_at_298_K_J_per_mol_K": 483, "strongest_harmonic_infrared_bands_[cm⁻¹,km/mol]": [[1349, 132], [1403, 137], [1426, 513], [3118, 135], [3131, 106]], "atoms_Å": "In 0.000 0.000 0.000; C -4.025 -0.838 -0.758; C -2.945 -1.830 -1.164; C -2.690 -1.786 -2.663; N -1.718 -1.548 -0.449; N -1.321 -2.462 0.358; N -0.235 -2.138 0.957; C 0.275 -3.112 1.900; C 0.235 -2.542 3.310; C 1.687 -3.517 1.507; H -4.958 -1.034 -1.291; H -4.220 -0.897 0.314; H -3.712 0.183 -0.992; H -3.261 -2.841 -0.881; H -1.936 -2.520 -2.949; H -3.604 -1.993 -3.222; H -2.331 -0.796 -2.959; H -0.380 -3.990 1.849; H -0.786 -2.280 3.592; H 0.849 -1.640 3.374; H 0.620 -3.262 4.035; H 2.093 -4.249 2.209; H 1.702 -3.952 0.507; H 2.348 -2.646 1.510"}}, {"species": "In", "name": "indium atom", "formula": "In", "spin": "doublet", "⟨S²⟩_in_ωB97M-V": 0.753, "spins_tried": ["doublet", "quartet"], "in_PBE0-D3(BJ)": {"centre's_intrinsic_spin_population": 1.0, "dipole_moment_D": 0.0, "highest_filled_level_eV": -3.6, "orbital_gap_eV": 1.68, "zero_point_energy_kJ_per_mol": 0.0, "entropy_at_298_K_J_per_mol_K": 174, "atoms_Å": "In 0.000 0.000 0.000"}}, {"species": "triaz", "name": "the neutral radical of the 1,3-diisopropyltriazenido ligand", "formula": "C6H14N3", "smiles": "CC(C)[N]N=NC(C)C", "spin": "doublet", "⟨S²⟩_in_ωB97M-V": 0.764}], "notes_on_the_results": {"doubts": ["The DFT code warned of triaz in CCSD(T) (reference not lowest), so that method's value is less sure."]}, "run_times": ["search over shapes, conformers and spins, with the learned potential OrbMol-v2, 2 runs (23 to 24 atoms): 96 to 158 s each on 4 vCPUs (AMD EPYC).", "PBE0-D3(BJ) relaxations and vibrations, in the DFT code, 2 runs (23 to 24 atoms): 204 to 749 s each on 8 vCPUs (AMD EPYC).", "single points in four functionals, with PBE0's charges and bond orders, in the DFT code, 2 runs (23 to 24 atoms): 75 to 236 s each on 8 vCPUs (AMD EPYC).", "PBE0-D3(BJ) relaxations and vibrations, in the DFT code (1 atoms): 20 s on 4 vCPUs (AMD EPYC).", "single points in four functionals, with PBE0's charges and bond orders, in the DFT code (1 atoms): 30 s on 4 vCPUs (AMD EPYC).", "PBE0 single points without and with spin–orbit coupling, in the DFT code, 2 runs (23 to 24 atoms): 22 to 44 s each on 8 vCPUs (AMD EPYC).", "CCSD(T) in a triple-zeta basis, and MP2 in a quadruple-zeta one, in the DFT code, 2 runs (23 to 24 atoms): 26 to 97 s each on one H200.", "PBE0 single points without and with spin–orbit coupling, in the DFT code (1 atoms): 10 s on 4 vCPUs (AMD EPYC).", "CCSD(T) in a triple-zeta basis, and MP2 in a quadruple-zeta one, in the DFT code (1 atoms): 14 s on 4 vCPUs (AMD EPYC).", "CCSD(T) in a triple-zeta basis, and MP2 in a quadruple-zeta one, in the DFT code (23 atoms): 82 s on one H100.", "PBE0-D3(BJ) single points of the two unrelaxed fragments, in the DFT code (23 atoms): 23 s on 8 vCPUs (AMD EPYC)."]}